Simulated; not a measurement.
{"formula": "CoV3S6", "space_group": "P6_322", "property": "electric field gradients and quadrupole couplings", "method": {"name": "r²SCAN", "program": "dft", "known_error": "In our tests on 74 crystals, none a known magnet or with a U, 83 quadrupole couplings lay typically 10% from the measured ones, but small ones can be far off, and in four salts with nearly degenerate d orbitals Fe's Mössbauer splittings were mostly 1.6 to 3 times too large."}, "notes": ["The gradients are for atoms at rest. Vzz is the tensor's principal value of largest size. A coupling is the size of eQVzz/h, for the isotope's tabulated quadrupole moment Q (Stone, IAEA, INDC(NDS)-0833, 2021). A site's number counts its element's sites in the structure's order.", "The remaining notes are on the crystal's structure and ground state.", "Without a U, r²SCAN can turn an insulating sulfide or selenide with moments into a metal, as r²SCAN did GaV₄S₈ in our tests, though most such metals had no gap in HSE06 either.", "r²SCAN can give a metal moments that are too large, or that the real one lacks, and can choose the wrong order."], "caution": "Some of these results are doubtful; see the notes after them.", "structure": {"cell": {"a": 5.555, "c": 11.733}, "sites": [["Co", "2c", "1/3", "2/3", 0.25], ["V", "2a", 0, 0, 0], ["V", "4f", "1/3", "2/3", 0.5023], ["S", "12i", -0.0015, 0.3324, 0.624]], "relaxed_in": "r²SCAN", "starting_structure": "a guess, made by putting other elements into another crystal's structure, and relaxing or resizing it with learned potentials"}, "values": {"sites": {"Co": {"Vzz_1e21_V_per_m2": 5.05, "asymmetry": 0.24, "isotope": "59Co", "quadrupole_coupling_size_MHz": 51.3, "highest_NQR_line_MHz": 10.9}, "V1": {"Vzz_1e21_V_per_m2": -2.89, "asymmetry": 0.03, "Vzz_axis": "along c", "isotope": "51V", "quadrupole_coupling_size_MHz": 3.64, "highest_NQR_line_MHz": 0.779}, "V2": {"Vzz_1e21_V_per_m2": -3.32, "asymmetry": 0.19, "Vzz_axis": "along c", "isotope": "51V", "quadrupole_coupling_size_MHz": 4.17, "highest_NQR_line_MHz": 0.891}, "S": {"Vzz_1e21_V_per_m2": 3.27, "asymmetry": 0.81, "isotope": "33S", "quadrupole_coupling_size_MHz": 5.49, "highest_NQR_line_MHz": 3.03}}}, "ground_state": {"method": "r²SCAN", "program": "dft", "energy_above_hull_meV_per_atom": 47, "magnetic_order": "antiferromagnetic"}, "notes_on_the_results": {"notes": ["By Löwdin's projections, V1's d orbitals hold 3.91 electrons, and dxy + dx²−y² − (dxz + dyz)/2 − dz² is +0.01, with z along the axis of Vzz; V2's d orbitals hold 3.91 electrons, and dxy + dx²−y² − (dxz + dyz)/2 − dz² is −0.05, with z along the axis of Vzz. These counts move charge from anions to cations, so they compare only between sites with like neighbours, and to about 0.03 electron. A positive imbalance makes Vzz more positive, but uneven p orbitals, which aren't counted, often outweigh it.", "At Co and S, a coarser mesh of k-points may change the gradient by up to a quarter, or by 0.04 × 10²¹ V/m² where it is small.", "The gradients are those of the magnetic state, whose order, uneven filling of the orbitals or slight distortion can give a site a gradient or an asymmetry that the structure's symmetry forbids. Where it makes a site's atoms differ, the largest is given. Vzz runs from +3.00 to +3.27 at S. An NQR line leaves out the hyperfine field of that order, which would split it.", "Where the asymmetry is near 1, Vzz's sign and axis say little.", "The remaining notes are on the crystal's structure and ground state.", "In its magnetic order, a distortion shifts atoms by up to 0.01 Å, which is averaged out in the structure that is given."]}, "run_times": {"this_property": ["r²SCAN single point with electric field gradients, 2 runs (40 atoms, spin-polarised): 5.3 min (90 k-points) and 8.6 min (168 k-points) on 16 vCPUs (AMD EPYC).", "r²SCAN single point (40 atoms, 250 k-points, spin-polarised): 12 min on 16 vCPUs (AMD EPYC).", "Together these used 7.0 vCPU-hours."]}}